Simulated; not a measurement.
{"formula": "LaAuO2", "space_group": "Immm", "property": "effective masses", "method": {"name": "r²SCAN without spin–orbit coupling or phonons, as the bare bands' conductivity masses, averaged over each edge's carriers at 300 K", "program": "The DFT code and BoltzTraP2 26.3.1", "known_error": "In our tests against HSE06 with spin–orbit coupling, r²SCAN's mean masses were 8% off for the electrons of 12 semiconductors and 13% off for the holes of nine, which were mostly too light."}, "notes": ["A carrier's mass is the harmonic mean over directions.", "The distance to the next band is the least at one k-point, among the states within 0.1 eV of the edge.", "Spin–orbit coupling on its heavy atoms can change the masses markedly.", "Coordinates of k are in the reciprocal axes of the conventional cell.", "The remaining notes are on the crystal's structure and ground state.", "In our tests on compounds of Rh, Ir, Pd, Pt or Au with oxygen or a halogen, the gap in r²SCAN was typically 30 to 50% narrower than HSE06's, which may itself be too wide.", "With spin–orbit coupling a gap in r²SCAN is usually too narrow, so it needn't be nearer the real one than the gap without."], "caution": "The crystal's structure or ground state is in some doubt; see the notes after the results.", "structure": {"cell": {"a": 3.843, "b": 6.301, "c": 12.372}, "sites": [["La", "4i", 0, 0, 0.3016], ["Au", "4g", 0, 0.247, 0], ["O", "8l", 0, 0.2596, 0.1627]], "relaxed_in": "r²SCAN", "starting_structure": "a calculated one from the Alexandria database"}, "values": {"electron_mass_mₑ": 0.61, "electron_masses_by_direction_mₑ": {"along a": 0.3, "along b": 0.67, "along c": 8.5}, "electron_density_of_states_mass_mₑ": 1.5, "effective_density_of_conduction_states_at_300_K_per_cm3": 4.5e+19, "conduction_bottom_at": "near k = (0.51, 0, 0)", "distance_to_the_next_conduction_band_eV": 1.67, "hole_mass_mₑ": 0.63, "hole_masses_by_direction_mₑ": {"along b": 0.25, "along a": 1.5, "along c": 8.4}, "hole_density_of_states_mass_mₑ": 2.5, "effective_density_of_valence_states_at_300_K_per_cm3": 9.7e+19, "valence_top_at": "near k = (0.44, 0, 0)", "distance_to_the_next_valence_band_eV": 0.63}, "ground_state": {"method": "r²SCAN", "program": "dft", "energy_above_hull_meV_per_atom": 76, "magnetic_order": "none"}, "notes_on_the_results": {"notes": ["The valence band comes within 0.02 eV of its top at the zone-boundary point k = (0.5, 0, 0.5) too.", "The remaining notes are on the crystal's structure and ground state.", "Another structure of this formula, one from the Materials Project in space group P6_3/mmc, lies 14 meV per atom below the crystal."]}, "run_times": {"this_property": ["r²SCAN single point with band energies, 3 runs (8 atoms, 72 k-points): from 6 s (bands at 2 k-points) to 13 s (bands at 121 k-points) on 4 vCPUs (AMD EPYC), summing to 26 s.", "r²SCAN single point with band energies, 4 runs (8 atoms, 72 k-points): from 6 s (bands at 320 k-points) to 9 s (bands at 220 k-points) on 16 vCPUs (AMD EPYC), summing to 29 s.", "BoltzTraP2, band interpolation and Boltzmann transport (8 atoms, 2 bands, 628 irreducible k-points): 28 s on 4 vCPUs (AMD EPYC).", "Together these used 11 vCPU-minutes."]}}